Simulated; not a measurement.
{"subject": "Segregation of Cl in place of Si to the (113) twin boundary of TiSi2 (C54)", "series": ["Guests in place of Si at the (113) twin boundary of TiSi2 (C54), in which the guest changes", "Cl in place of Si at the grain boundaries of TiSi2 (C54), in which the boundary changes"], "method": "Plane-wave PAW r²SCAN, at a cutoff of 360 eV, with no spin–orbit coupling, zero-point energy or entropy. The periodic cell has 144 sites and one guest for every 0.72 nm² of the boundary, 8.3 Å from its images. Its size is fixed, and its second boundary, whose atoms are held, is 14.3 Å away. The learned potential PET-MAD proposed forms at the boundary from 69 starts. r²SCAN relaxed 6 of those forms, mostly the likeliest to be lowest. The perfect crystal, in a cell of 96 sites, was searched likewise. Throughout, the perfect crystal included, the guest replaces one Si atom. It may prefer another sort of site, which isn't compared here. A guest beside a vacancy wasn't tried, and a large one may lie lower there. Relaxations ran to 0.015 eV/Å, looser than the program's default, on 5 k-points with a Gaussian smearing of 0.25 eV. Each energy is a single point on 28 k-points, at a smearing of 0.15 eV, with a search for lower electronic states, extrapolated to no smearing. In those the program solves a few k-points and interpolates to the rest, which isn't its default, and the search's trials take a coarser mesh. The other cells' meshes are about as dense. The other methods are such single points on r²SCAN's lowest structures, scaled to their own volume of TiSi2: PBEsol (390 eV, lengths × 0.996) and RPBE (390 eV, lengths × 1.0114). Neighbours are an element's atoms up to 1.25 times as far as its nearest. A segregation energy is a form's energy less that of the guest's lowest form in the perfect crystal, so a negative one means that the boundary binds it. Whether the guest would dissolve or precipitate isn't tested.", "known_errors": "In our tests on 6 cases in conducting compounds, twice the area moved the lowest segregation energy by 0.03 eV on average (3% of the mean size, and at most 0.05 eV), and the change in the work of separation by 0.02 eV on average (2% of the mean size, and at most 0.03 eV). Harder searches on other potentials found a form over 0.05 eV lower, in the bulk or at the boundary, in 1 of 20 random cases, and on the faces in 1 of 20. The wider cells were of NiAl, RuAl and TiN, the searches were in those, ZrN and TaN, and neither had a silicide or an antisite.", "lab_check": "Too few measurements could be compared to pass or fail our segregation energies in conducting compounds. Against the only one, a loosely measured free energy in NiAl, r²SCAN bound the guest too strongly, by 438% of the measured size.", "clean_boundary": {"method": "r²SCAN", "crystal": "C54", "disorientation_deg": 68.98, "energy_J_m2": 1.369, "excess_volume_A": 0.21, "work_of_separation_J_m2": 2.84, "roomiest_hole_radius_A": 2.13, "roomiest_hole_radius_in_the_bulk_A": 1.74, "repeat_in_coincidence_cells": 1, "found_by": "A search of 7,218 trials on interatomic potentials, ranked by the learned PET-MAD, varied the grains' slide, the boundary's number of atoms and its repeat, at the crystal's composition. r²SCAN relaxed the lowest candidates, and this is the lowest of those that ended soundly, or the simplest that ties with it. Another form lies within 3% of its energy."}, "in_the_perfect_crystal": [{"form": "in place of Si", "r²SCAN": {"site_without_the_guest": {"neighbours": "5 Si at a mean 2.66 Å and 5 Ti at a mean 2.67 Å", "Voronoi_volume_A3": 13.9}, "guest_to_neighbours_A": {"Ti": [2.49, 2.5, 2.67, 2.67, 2.75], "Si": [2.79, 2.79, 2.79, 2.94, 2.94, 3.22, 3.22, 3.24, 3.24]}, "guest_Voronoi_volume_A3": 14.9, "largest_move_of_the_host_A": 0.28, "guest_Bader_charge_e": -0.83}}], "at_the_boundary": [{"form": "in place of Si, 1.0 Å from the plane (the roomiest site)", "such_places_per_nm2": 2.79, "r²SCAN": {"site_without_the_guest": {"neighbours": "7 Si at a mean 2.86 Å and 5 Ti at a mean 2.83 Å", "Voronoi_volume_A3": 15.9}, "guest_to_neighbours_A": {"Ti": [2.53, 2.56, 2.71, 2.89], "Si": [2.71, 2.9, 2.94, 2.96, 3.19, 3.21, 3.27, 3.28, 3.36, 3.37]}, "guest_Voronoi_volume_A3": 17.1, "largest_move_of_the_host_A": 0.32, "guest_Bader_charge_e": -0.77, "segregation_energy_eV": -0.94}}, {"form": "in place of Si, 2.1 Å from the plane", "such_places_per_nm2": 2.79, "r²SCAN": {"site_without_the_guest": {"neighbours": "5 Ti at a mean 2.66 Å and 6 Si at a mean 2.82 Å", "Voronoi_volume_A3": 14.6}, "guest_to_neighbours_A": {"Ti": [2.41, 2.52, 2.56, 2.71, 2.86], "Si": [2.74, 2.87, 2.91, 2.98, 3.24, 3.25, 3.26, 3.28, 3.33]}, "guest_Voronoi_volume_A3": 15.6, "largest_move_of_the_host_A": 0.26, "guest_Bader_charge_e": -0.82, "segregation_energy_eV": -0.48}}, {"form": "in place of Si, 0.5 Å from the plane", "such_places_per_nm2": 2.79, "r²SCAN": {"site_without_the_guest": {"neighbours": "4 Ti at a mean 2.56 Å and 6 Si at a mean 2.77 Å", "Voronoi_volume_A3": 14.4}, "guest_off_that_site_A": 0.39, "guest_to_neighbours_A": {"Ti": [2.4, 2.41, 2.52], "Si": [2.92, 2.94, 2.97, 3.02, 3.02, 3.11, 3.28, 3.45]}, "guest_Voronoi_volume_A3": 17.2, "largest_move_of_the_host_A": 1.33, "guest_Bader_charge_e": -0.81, "segregation_energy_eV": -0.41}}, {"form": "in place of Si, 1.8 Å from the plane", "such_places_per_nm2": 2.79, "r²SCAN": {"site_without_the_guest": {"neighbours": "6 Si at a mean 2.78 Å and 5 Ti at a mean 2.71 Å", "Voronoi_volume_A3": 15.1}, "guest_to_neighbours_A": {"Ti": [2.52, 2.58, 2.62, 2.63, 2.85], "Si": [2.72, 2.87, 2.89, 2.97, 3.08, 3.13, 3.26]}, "guest_Voronoi_volume_A3": 16.0, "largest_move_of_the_host_A": 0.32, "guest_Bader_charge_e": -0.83, "segregation_energy_eV": -0.37}}, {"form": "in place of Si, 0.8 Å from the plane (the tightest site)", "such_places_per_nm2": 2.79, "r²SCAN": {"site_without_the_guest": {"neighbours": "5 Si at a mean 2.67 Å and 5 Ti at a mean 2.57 Å", "Voronoi_volume_A3": 13.5}, "guest_to_neighbours_A": {"Ti": [2.31, 2.42, 2.42, 2.71, 2.72], "Si": [2.73, 2.76, 2.88, 3.07, 3.17, 3.3]}, "guest_Voronoi_volume_A3": 14.6, "largest_move_of_the_host_A": 0.33, "guest_Bader_charge_e": -0.96, "segregation_energy_eV": -0.3}}, {"form": "off its site, 0.3 Å from the plane, with one Si site left empty 3.1 Å away", "such_places_per_nm2": 2.79, "r²SCAN": {"site_without_the_guest": {"neighbours": "5 Si at a mean 2.52 Å and 4 Ti at a mean 2.71 Å", "Voronoi_volume_A3": 13.6}, "guest_off_that_site_A": 3.14, "guest_to_neighbours_A": {"Ti": [2.2, 2.26, 2.44], "Si": [2.61, 2.8, 2.86, 2.88, 2.99, 3.11, 3.25]}, "guest_Voronoi_volume_A3": 14.9, "largest_move_of_the_host_A": 1.47, "guest_Bader_charge_e": -0.89, "segregation_energy_eV": 0.11}}], "lowest_form": {"segregation_energy_eV": {"r²SCAN": -0.94, "PBEsol": -0.75, "RPBE": -0.9}, "agreement": "The methods agree on the sign. In r²SCAN, PBEsol and RPBE the boundary binds the guest. They span 0.19 eV, or 20% of the largest."}, "cohesion": {"method": "The cell is parted at a weak cut, though not the weakest, by 13 Å of vacuum, with a dipole correction, and relaxed. The change in the work of separation is the guest's energy on the faces less that in its lowest form at the boundary (Rice and Wang's measure), so a positive one strengthens it and a negative one embrittles it. This is ideal brittle parting, with no plasticity, and it matters only as far as the guest gathers there. r²SCAN relaxed 4 of the potential's forms on the faces.", "lab_check": "Too few measurements could be compared to pass or fail our changes to cohesion in conducting compounds. r²SCAN had the right sign for 0 of 2 guests that mechanical tests find to strengthen NiAl's boundaries, or for 2 of 2 with the guest left where the cut finds it. No other compound was checked.", "doubts": ["Some of these results are doubtful; see the notes after them."], "with_the_guest_in_its_lowest_form_on_or_just_under_either_face": {"form": "0.8 Å beyond the outermost plane of a face, with one Si site left empty 2.0 Å away", "r²SCAN": {"site_without_the_guest": {"neighbours": "3 Si at a mean 2.59 Å and 3 Ti at a mean 2.60 Å"}, "guest_off_that_site_A": 1.99, "guest_to_neighbours_A": {"Ti": [2.38, 2.5]}, "largest_move_of_the_host_A": 0.18, "guest_Bader_charge_e": -0.72, "change_in_work_function_eV": 0.19, "segregation_energy_eV": -3.96}, "change_in_work_of_separation_eV_per_guest": {"r²SCAN": -3.02, "PBEsol": -2.9, "RPBE": -3.04}, "at_this_coverage": {"r²SCAN": {"J_m2": -0.68, "percent_of_the_clean_work": -23.8}}, "agreement": "The methods agree on the sign. In r²SCAN, PBEsol and RPBE it lowers the work of this parting, which may not be the easiest. They span 0.14 eV, or 5% of the largest."}, "with_the_guest_left_where_that_cut_finds_it": {"form": "1.2 Å beyond the outermost plane of a face, with one Si site left empty 2.8 Å away", "r²SCAN": {"site_without_the_guest": {"neighbours": "2 Si at a mean 2.40 Å and 3 Ti at a mean 2.72 Å"}, "guest_off_that_site_A": 2.82, "guest_to_neighbours_A": {"Ti": [2.23]}, "largest_move_of_the_host_A": 0.39, "guest_Bader_charge_e": -0.63, "change_in_work_function_eV": 0.58, "segregation_energy_eV": -3.42}, "change_in_work_of_separation_eV_per_guest": {"r²SCAN": -2.48, "PBEsol": -2.29, "RPBE": -2.62}, "at_this_coverage": {"r²SCAN": {"J_m2": -0.56, "percent_of_the_clean_work": -19.5}}, "agreement": "The methods agree on the sign. In r²SCAN, PBEsol and RPBE it lowers the work of this parting, which isn't the easiest. They span 0.33 eV, or 13% of the largest."}, "notes_on_the_results": {"doubts": ["Relaxed again without the guest, the host of the lowest form on the faces ends in another form, 0.46 eV below the clean parted cell in r²SCAN. The guest's energies there count from that host. If it takes that form only once the guest has gone, they're too high by as much.", "Relaxed again without the guest, the host of the form that the cut leaves ends in another form, 0.21 eV below the clean parted cell in r²SCAN. The guest's energies there count from that host. If it takes that form only once the guest has gone, they're too high by as much.", "So its faces are metastable, and the value of a guest that disturbs them is unsure by up to about 0.5 eV."]}}, "structure": {"about": "The lowest form at the boundary, relaxed in r²SCAN, in Å, from the guest outwards. The boundary is normal to z.", "cell": [[9.515, 0.0, 0.0], [3.6, 7.522, 0.0], [0.0, 0.0, 28.52]], "atoms": "Cl 0.00 0.00 0.00; Ti 0.07 0.10 2.53; Ti -2.14 -1.12 0.84; Ti 0.06 2.18 -1.61; Si 0.17 2.48 1.09; Ti 2.52 -1.14 0.82; Si -2.63 1.11 -0.51; Si 0.14 -2.38 1.73; Si 2.68 1.15 -0.52; Si 2.40 -1.29 -1.67; Si -2.45 -1.28 -1.65; Si -2.37 1.24 1.89; Ti -0.03 -2.25 -2.37; Si 2.40 1.22 1.88; Si 1.28 -3.08 -0.38; Si 0.05 0.07 -3.37; Si -2.17 1.13 -2.75; Si 2.48 1.13 -2.77; Ti -2.26 3.50 0.21; Si -2.27 -1.08 3.37; Ti 2.46 3.55 0.19; Si 2.50 -1.10 3.37; Ti -1.08 2.98 3.20; Si 1.29 1.82 4.02; Si -3.51 -3.04 -0.38; Si -4.72 -0.16 -0.27; Si 0.04 -2.21 4.19; Si -2.26 -3.40 2.43; Si 2.45 -3.46 2.38; Ti -2.37 -1.09 -4.10; Ti 2.41 -1.09 -4.11; Si -1.13 0.71 4.72; Si -1.16 3.06 -3.81; Si -2.29 -3.50 -2.98; Si 2.49 -3.49 -2.96; Ti 1.20 1.88 -4.72; Ti -4.68 0.07 2.52; Si 0.04 -2.20 -4.90; Si -4.66 -2.30 1.63; Si 4.88 2.27 1.01; Ti 4.79 2.22 -1.65; Si -3.48 1.81 4.01; Si -1.14 0.69 -5.47; Ti 1.27 -0.44 5.51; Ti 3.69 2.97 3.19; Ti -4.78 -2.25 -2.37; Si 4.79 0.08 -3.31; Si 3.62 0.70 4.71; Si 3.57 3.05 -3.84; Ti -3.55 1.87 -4.68; Si 1.17 -0.39 -6.24; Ti -2.32 -3.33 4.94; Ti 2.44 -3.34 4.93; Ti -3.49 -0.44 5.51; Si -1.08 3.02 5.73; Si 3.62 0.70 -5.47; Si -1.10 -1.58 6.31; Si -4.71 -2.19 4.14; Si 1.24 1.92 6.51; Si 2.35 -3.31 -5.60; Si -2.40 -3.30 -5.61; Si -4.71 -2.20 -4.90; Ti -1.16 3.06 -6.40; Si -3.59 -0.39 -6.23; Ti -1.18 -1.54 -7.02; Ti -1.12 0.77 7.27; Si 3.68 3.01 5.73; Si 3.67 -1.59 6.30; Si 1.24 1.92 -7.24; Si -3.53 1.92 6.50; Si 1.22 -2.70 7.05; Ti 3.59 3.06 -6.41; Ti 3.57 -1.55 -7.02; Si -1.21 0.81 -7.99; Ti 3.64 0.76 7.26; Si 1.29 -0.39 8.05; Si -3.52 1.92 -7.22; Si 1.22 -2.70 -7.78; Si -3.55 -2.70 7.06; Si 3.55 0.81 -7.98; Si -3.47 -0.39 8.05; Ti 1.19 -0.34 -8.77; Si -3.54 -2.70 -7.78; Ti -2.30 3.68 7.87; Si -1.17 -1.48 8.82; Ti 2.46 3.68 7.87; Si 0.10 2.52 8.68; Ti -3.56 -0.34 -8.77; Si -2.38 3.72 -8.55; Si 3.59 -1.47 8.81; Si 2.38 3.72 -8.56; Ti 0.02 2.56 -9.36; Si -1.16 -1.49 -9.56; Si -2.35 1.41 9.39; Si 2.41 1.41 9.39; Ti 1.25 -2.66 9.58; Ti 0.05 0.31 10.19; Si 4.86 2.51 8.68; Si 3.60 -1.49 -9.56; Si -2.34 1.42 -10.13; Si 2.42 1.42 -10.13; Ti -3.50 -2.66 9.59; Si 1.17 -2.60 -10.28; Ti 4.78 2.56 -9.35; Si -0.03 0.33 -10.91; Si -3.58 -2.59 -10.28; Si -2.35 -0.85 10.98; Si 2.41 -0.85 10.98; Ti 4.81 0.31 10.19; Si -2.29 3.67 10.44; Si 2.47 3.67 10.44; Si -0.11 -1.92 11.48; Si -0.06 2.72 11.33; Ti -1.22 -3.75 -11.10; Si 4.73 0.33 -10.90; Ti -2.37 -0.86 -11.73; Ti 2.38 -0.86 -11.73; Si 0.02 2.68 -11.89; Ti -2.31 1.48 11.92; Ti 2.45 1.48 11.92; Si 0.04 -1.99 -12.38; Si 4.70 2.72 11.33; Si -4.87 -1.92 11.48; Si 0.04 0.52 12.62; Si 2.37 1.50 -12.64; Si -2.39 1.51 -12.64; Si 4.78 2.68 -11.89; Ti -5.98 -3.75 -11.09; Ti -2.35 -2.99 12.62; Ti 2.40 -2.99 12.62; Si -4.72 -1.99 -12.38; Ti -0.06 0.37 -13.44; Si 4.80 0.52 12.62; Si 2.35 -3.04 -13.27; Si -2.40 -3.04 -13.27; Si 0.10 -1.88 13.74; Si 1.18 2.33 13.92; Ti 4.70 0.37 -13.44; Si -2.34 -0.79 14.11; Si 2.42 -0.79 14.11; Ti -1.17 3.22 -14.07; Si -3.58 2.33 13.92; Si -4.66 -1.88 13.74; Ti 3.59 3.22 -14.07"}, "run_times": ["relaxations with the learned potential PET-MAD, which propose the guest's sites, 3 runs (96 to 144 atoms): 51 to 621 s each on 16 vCPUs (AMD EPYC, Intel Xeon).", "r²SCAN relaxation, 21 runs (96 to 144 atoms): 70 to 871 s each on 8 vCPUs (AMD EPYC, Intel Xeon).", "r²SCAN single point, with a search for lower electronic states, in the DFT code, 2 runs (96 atoms): 284 to 297 s each on 8 vCPUs (AMD EPYC).", "PBEsol stresses of the perfect crystal, for its lattice, in the DFT code (6 atoms): 76 s on 16 vCPUs (AMD EPYC).", "PBEsol single point, with a search for lower electronic states, in the DFT code, 2 runs (96 atoms): 195 to 201 s each on 8 vCPUs (AMD EPYC).", "RPBE stresses of the perfect crystal, for its lattice, in the DFT code (6 atoms): 59 s on 16 vCPUs (AMD EPYC).", "RPBE single point, with a search for lower electronic states, in the DFT code, 2 runs (96 atoms): 169 to 181 s each on 8 vCPUs (AMD EPYC).", "r²SCAN single point, with a search for lower electronic states, in the DFT code, 4 runs (144 atoms): 31 to 60 s each on one H200.", "r²SCAN single point, with a search for lower electronic states, in the DFT code, 6 runs (144 atoms): 255 to 759 s each on 16 vCPUs (AMD EPYC, Intel Xeon).", "PBEsol single point, with a search for lower electronic states, in the DFT code, 2 runs (144 atoms): 244 to 323 s each on 16 vCPUs (AMD EPYC).", "RPBE single point, with a search for lower electronic states, in the DFT code, 2 runs (144 atoms): 270 to 469 s each on 16 vCPUs (AMD EPYC, Intel Xeon).", "r²SCAN single point, with a search for lower electronic states, in the DFT code, 2 runs (144 atoms): 48 to 60 s each on one H100.", "PBEsol single point, with a search for lower electronic states, in the DFT code, 4 runs (144 atoms): 23 to 29 s each on one H200.", "RPBE single point, with a search for lower electronic states, in the DFT code, 4 runs (144 atoms): 22 to 30 s each on one H200.", "PBEsol single point, with a search for lower electronic states, in the DFT code (144 atoms): 27 s on one H100.", "RPBE single point, with a search for lower electronic states, in the DFT code (144 atoms): 28 s on one H100."]}